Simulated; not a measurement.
{"formula": "La4GaAl3", "space_group": "Pmm2", "property": "electric field gradients and quadrupole couplings", "method": {"name": "r²SCAN", "program": "dft", "known_error": "In our tests on 74 crystals, none a known magnet or with a U, 83 quadrupole couplings lay typically 10% from the measured ones, but small ones can be far off, and in four salts with nearly degenerate d orbitals Fe's Mössbauer splittings were mostly 1.6 to 3 times too large."}, "notes": ["The gradients are for atoms at rest. Vzz is the tensor's principal value of largest size. A coupling is the size of eQVzz/h, for the isotope's tabulated quadrupole moment Q (Stone, IAEA, INDC(NDS)-0833, 2021). A site's number counts its element's sites in the structure's order.", "The gradients are those of the magnetic state, whose order, uneven filling of the orbitals or slight distortion can give a site a gradient or an asymmetry that the structure's symmetry forbids. Where it makes a site's atoms differ, the largest is given. An NQR line leaves out the hyperfine field of that order, which would split it."], "caution": "Some of these results are doubtful; see the notes after them.", "structure": {"cell": {"a": 4.33, "b": 4.673, "c": 11.621}, "sites": [["La", "1a", 0, 0, 0], ["La", "1b", 0, 0.5, 0.4901], ["La", "1c", 0.5, 0, 0.715], ["La", "1d", 0.5, 0.5, 0.2139], ["Ga", "1a", 0, 0, 0.2872], ["Al", "1b", 0, 0.5, 0.7884], ["Al", "1c", 0.5, 0, 0.4156], ["Al", "1d", 0.5, 0.5, 0.9206]], "relaxed_in": "r²SCAN", "starting_structure": "a calculated one from the Alexandria database"}, "values": {"sites": {"La1": {"Vzz_1e21_V_per_m2": -1.94, "asymmetry": 0.57, "isotope": "139La", "quadrupole_coupling_size_MHz": 9.65, "highest_NQR_line_MHz": 2.0}, "La2": {"Vzz_1e21_V_per_m2": -2.59, "asymmetry": 0.14, "isotope": "139La", "quadrupole_coupling_size_MHz": 12.9, "highest_NQR_line_MHz": 2.76}, "La3": {"Vzz_1e21_V_per_m2": 1.93, "asymmetry": 0.37, "isotope": "139La", "quadrupole_coupling_size_MHz": 9.63, "highest_NQR_line_MHz": 2.04}, "La4": {"Vzz_1e21_V_per_m2": -5.14, "asymmetry": 0.24, "isotope": "139La", "quadrupole_coupling_size_MHz": 25.6, "highest_NQR_line_MHz": 5.46}, "Ga": {"Vzz_1e21_V_per_m2": -1.39, "asymmetry": 0.56, "isotope": "69Ga", "quadrupole_coupling_size_MHz": 5.74, "highest_NQR_line_MHz": 3.01}, "Al1": {"Vzz_1e21_V_per_m2": -0.24, "asymmetry": 0.86, "Vzz_axis": "along b", "isotope": "27Al", "quadrupole_coupling_size_MHz": 0.85, "highest_NQR_line_MHz": 0.23}, "Al2": {"Vzz_1e21_V_per_m2": -0.71, "asymmetry": 0.64, "Vzz_axis": "along b", "isotope": "27Al", "quadrupole_coupling_size_MHz": 2.5, "highest_NQR_line_MHz": 0.703}, "Al3": {"Vzz_1e21_V_per_m2": 0.32, "asymmetry": 0.94, "Vzz_axis": "along a", "isotope": "27Al", "quadrupole_coupling_size_MHz": 1.12, "highest_NQR_line_MHz": 0.298}}}, "ground_state": {"method": "r²SCAN", "program": "dft", "energy_above_hull_meV_per_atom": 38, "magnetic_order": "ferromagnetic", "kind_of_order_is_decided_in_this_method": false}, "notes_on_the_results": {"notes": ["By Löwdin's projections, Al1's p orbital along the axis of Vzz holds 0.84 electrons, and the two across it 0.79 each on average; Al2's p orbital along the axis of Vzz holds 0.83 electrons, and the two across it 0.76 each on average; Al3's p orbital along the axis of Vzz holds 0.73 electrons, and the two across it 0.83 each on average. These counts move charge from anions to cations, so they compare only between sites with like neighbours, and to about 0.03 electron. In our tests an imbalance of under 0.2 electron followed the gradient poorly.", "At La1, La2, La3, La4 and Ga, a coarser mesh of k-points may change the gradient by up to a quarter, or by 0.04 × 10²¹ V/m² where it is small.", "Where the asymmetry is near 1, Vzz's sign and axis say little.", "The remaining notes are on the crystal's structure and ground state.", "The magnetic order is undecided, since a rougher run with opposed spins, which are slight within the atomic spheres, ended near or below parallel spins and wasn't followed up. DFT often gives a metal weak moments that the real one lacks, so this one's may not be real."]}, "run_times": {"this_property": ["r²SCAN single point with electric field gradients, 2 runs (8 atoms, spin-polarised): 1.9 min (792 k-points) and 3.6 min (1,680 k-points) on 16 vCPUs (AMD EPYC).", "r²SCAN single point (8 atoms, 384 k-points, spin-polarised): 71 s on 16 vCPUs (AMD EPYC).", "Together these used 1.8 vCPU-hours."]}}